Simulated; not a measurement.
{"formula": "La2Pd4InGe3", "space_group": "P-4m2", "property": "relaxed structure and formation energy", "method": {"name": "r²SCAN", "program": "dft", "known_error": "On alloys and other crystals with few anions or none in our tests, it missed measured formation enthalpies by 0.05 eV per atom and volumes by 1.5% on average. Its competing phases and elements may have used any of our builds. Put on one zero, their energies agreed within 0.13 meV per atom in nine of ten, but about one magnetic run in fifty ended in another state."}, "notes": ["A learned potential took the relaxation's first steps, and DFT finished it. No distortion of lower symmetry was looked for, except any that an order of spins or orbitals brings, so the crystal may be unstable against one.", "The hull is built from a list of measured and predicted phases of these elements, in the same method. Most of those were relaxed by a learned potential and then loosely by DFT, which in a few left the potential's cell as it was.", "In our tests the cohesive energies of 22 transition metals missed by 0.4 eV per atom on average, and a compound carries its elements' errors in proportion.", "The states at the Fermi level are averaged over about 0.1 eV.", "A label such as Pd1 counts that element's sites, in the structure's order.", "Our list of phases has no other structure of this formula, so none was compared."], "structure": {"cell": {"a": 4.36, "c": 10.627}, "sites": [["La", "2g", 0, 0.5, 0.2418], ["Pd", "1a", 0, 0, 0], ["Pd", "1b", 0.5, 0.5, 0], ["Pd", "2g", 0, 0.5, 0.6439], ["In", "1c", 0.5, 0.5, 0.5], ["Ge", "1d", 0, 0, 0.5], ["Ge", "2g", 0, 0.5, 0.8767]], "relaxed_in": "r²SCAN", "before_relaxation": {"source": "a calculated one from the Alexandria database", "space_group": "P-4m2", "cell": {"a": 4.409, "c": 10.584}, "sites": [["La", "2g", 0, 0.5, 0.2418], ["Pd", "1a", 0, 0, 0], ["Pd", "1b", 0.5, 0.5, 0], ["Pd", "2g", 0, 0.5, 0.6447], ["In", "1c", 0.5, 0.5, 0.5], ["Ge", "1d", 0, 0, 0.5], ["Ge", "2g", 0, 0.5, 0.878]]}}, "values": {"formation_energy_eV_per_atom": -0.857, "energy_above_hull_meV_per_atom": 13, "cohesive_energy_eV_per_atom": 4.69, "band_gap_eV": 0.0, "states_at_fermi_level_per_eV_per_atom": 0.55, "unenhanced_sommerfeld_coefficient_mJ_per_K2_per_mol_of_atoms": 1.29, "density_g_per_cm3": 8.52, "volume_Å3_per_atom": 20.2, "magnetic_order": "none", "dimensions_of_bonding": 3, "is_polar": false, "nearest_neighbours_Å": {"Pd–Ge": 2.47, "Pd–In": 2.66, "La–Pd": 3.31}, "neighbours": {"La": "8 Pd (4 at 3.31 and 4 at 3.37 Å), 6 Ge (4 at 3.33 and 2 at 3.50 Å) and 2 In at 3.50 Å [1 more Ge at 3.88 Å]", "Pd1 and Pd2": "4 Ge at 2.54 Å, 4 Pd at 3.08 Å and 4 La at 3.37 Å", "Pd3": "3 Ge (1 at 2.47 and 2 at 2.66 Å), 2 In at 2.66 Å and 4 La at 3.31 Å", "In": "4 Pd at 2.66 Å, 4 Ge at 3.08 Å and 4 La at 3.50 Å [distorted cuboctahedron]", "Ge1": "4 Pd at 2.66 Å, 4 In at 3.08 Å and 4 La at 3.50 Å [distorted cuboctahedron]", "Ge2": "5 Pd (1 at 2.47 and 4 at 2.54 Å) and 4 La at 3.33 Å [1 more La at 3.88 Å]"}, "lowest_mixture_of_other_formulas": [{"formula": "La2Pd3Ge3", "space_group": "Pmmn", "share_of_atoms": 0.48, "formation_energy_eV_per_atom": -0.944, "structure_is_by_analogy": true}, {"formula": "LaPd2Ge2", "space_group": "I4/mmm", "share_of_atoms": 0.3, "formation_energy_eV_per_atom": -0.886, "structure_is_from": "the Materials Project"}, {"formula": "LaPd3In2", "space_group": "Pnma", "share_of_atoms": 0.12, "formation_energy_eV_per_atom": -0.795, "structure_is_by_analogy": true}, {"formula": "Pd2In3", "space_group": "P-3m1", "share_of_atoms": 0.1, "formation_energy_eV_per_atom": -0.556, "structure_is_from": "the Materials Project"}], "energy_above_that_mixture_meV_per_atom": 13}, "notes_on_the_results": {"notes": ["The formation energy is relative to double hcp La, fcc Pd (ferromagnetic in r²SCAN, unlike the real metal; the moments lower that metal by about 10 meV per Pd atom), tetragonal In and diamond Ge.", "No lower state came from starting with parallel or opposed spins."]}, "run_times": {"relaxation_and_ground_state": ["The learned potential PET-MAD, first guess at the structure, which DFT may not use (10 atoms): 13 s on 4 vCPUs (AMD EPYC).", "r²SCAN single point, 9 runs (10 atoms): from 14 s (192 k-points, light settings) to 34 s (432 k-points) on 4 vCPUs (AMD EPYC), summing to 3.4 min.", "r²SCAN single point, 3 runs (20 atoms, spin-polarised, light settings): from 18 s (98 k-points) to 38 s (128 k-points) on 16 vCPUs (AMD EPYC), summing to 85 s.", "r²SCAN relaxation (10 atoms, 196 k-points, 7 steps): 16 s on 16 vCPUs (AMD EPYC).", "r²SCAN single point with band energies (10 atoms, 256 k-points, bands at 121 k-points): 15 s on 16 vCPUs (AMD EPYC).", "Together these used 45 vCPU-minutes."]}}